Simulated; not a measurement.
{"material": "amorphous Si₀.₈Sr₀.₂O₁.₈ on GaN", "family": "amorphous insulators on GaN and silicon carbide", "design": {"channel": "GaN", "host": "Si", "guest": "Sr", "share": 0.2, "nitrogen": 0}, "what": "one periodic stack of amorphous Si₀.₈Sr₀.₂O₁.₈ and GaN(0001), with two interfaces", "formula": "Ga120Sr8H18N120O81Si32", "method": "Quenched from the melt with the learned potential PET-MAD, and partly relaxed in r²SCAN with the channel's inner planes held. The barriers use this stack's line-up, HSE06 edges for the channel, and dielectric-dependent PBE0 edges for the vibrating glass. The channel is two mirrored halves, whose backs are capped with hydrogen and face each other across a gap.", "check_against_measurements": {"summary": "Barriers for holes were compared with 18 photoemission values from three groups, mostly of simple oxides on GaN. A change of insulator within one group's values was 0.63 eV off, against 1.03 eV for predicting no change, but among the metal oxides alone it was hardly better than predicting no change. Barriers for electrons failed the same check (1.6 eV off, no better than no change), and oxynitrides, the interface's own dipole and the other properties are unchecked.", "properties": {"barrier for holes": {"bar": "missed, with an error in a change of 0.63 eV, where 0.5 was allowed and predicting no change gives 1.03", "least_change_taken_as_resolved": "0.65 eV"}}, "failed": {"barrier for electrons": "an error in a change of 1.63 eV, against a bar of 0.50 and 1.60 for predicting no change"}}, "known_limit": "Against 12 measured cases on GaN and SiC, ten of this method's conduction edges were within about 0.8 eV, as often high as low. MgO's was about 3 eV too low, and that of an oxide of Al and Ti 1.5 eV too high. So a change in the barrier for electrons between insulators was no better than predicting none.", "caveats": ["By our own rule, a cell is partly crystallised if its cations' strongest Bragg peak is over half a perfect crystal's. Glassy ones have 0.15 to 0.4 of it, and some lie between.", "The hybrid's gaps of these glasses can miss those of real films by about 2 eV either way. Silica's is 9.9 eV against a measured 8.9 (Afanas'ev and Stesmans, 2000), and MgO's barriers on GaN are 2.3 eV for holes and 0.1 for electrons, against a measured 1.2 and 2.8 (Supardan and colleagues, 2019)."], "against_photoemission": "This very pair wasn't compared. In the check's SiO₂ on GaN, the barrier for holes is within 0.1 eV of the median of 2 series of measurements (whose values span 1.2 eV). This design may miss by another amount.", "quench_ps": 13.8, "partly_crystallised": false, "strongest_bragg_peak_of_the_cations": 0.174, "barriers_ev": {"electrons": 3.082, "holes": 1.958}, "r2scan_gap_at_one_k_point_ev": 2.169, "largest_force_left_ev_angstrom": 0.113, "structure_from_learned_potential": {"lattice_angstrom": [[9.567, 5.524, 0.0], [-9.567, 5.524, 0.0], [0.0, 0.0, 46.42]], "sites_fractional": [["Ga", 0.9949, 0.4943, 0.6037], ["Ga", 0.1682, 0.8274, 0.6062], ["Ga", 0.001, 0.9986, 0.6054], ["Ga", 0.1689, 0.334, 0.6063], ["Ga", 0.3319, 0.6634, 0.6046], ["Ga", 0.3322, 0.1645, 0.6036], ["Ga", 0.5003, 0.4991, 0.601], ["Ga", 0.6679, 0.8334, 0.6037], ["Ga", 0.501, 0.0001, 0.6045], ["Ga", 0.6631, 0.3287, 0.6058], ["Ga", 0.8338, 0.6661, 0.6033], ["Ga", 0.8366, 0.1638, 0.6045], ["N", 0.163, 0.6618, 0.5908], ["N", 0.3309, 0.9964, 0.5912], ["N", 0.1641, 0.1649, 0.5912], ["N", 0.332, 0.4992, 0.5899], ["N", 0.4997, 0.8324, 0.5914], ["N", 0.4994, 0.329, 0.5896], ["N", 0.6672, 0.6661, 0.5896], ["N", 0.8362, 0.998, 0.5899], ["N", 0.67, 0.1664, 0.591], ["N", 0.8276, 0.4966, 0.5909], ["N", 0.0045, 0.8325, 0.5914], ["N", 0.0032, 0.3313, 0.591], ["Ga", 0.1661, 0.6663, 0.5488], ["Ga", 0.3326, 0.9992, 0.5489], ["Ga", 0.1657, 0.1665, 0.549], ["Ga", 0.3322, 0.4997, 0.5483], ["Ga", 0.5, 0.8332, 0.5489], ["Ga", 0.5003, 0.3322, 0.5481], ["Ga", 0.6671, 0.667, 0.548], ["Ga", 0.8342, 1.0, 0.5485], ["Ga", 0.6675, 0.167, 0.5489], ["Ga", 0.832, 0.4992, 0.5487], ["Ga", 0.0014, 0.8338, 0.549], ["Ga", 0.001, 0.3328, 0.5489], ["N", 0.0, 0.5, 0.5347], ["N", 0.1667, 0.8333, 0.5347], ["N", 0.0, 0.0, 0.5347], ["N", 0.1667, 0.3333, 0.5347], ["N", 0.3333, 0.6667, 0.5347], ["N", 0.3333, 0.1667, 0.5347], ["N", 0.5, 0.5, 0.5347], ["N", 0.6667, 0.8333, 0.5347], ["N", 0.5, 0.0, 0.5347], ["N", 0.6667, 0.3333, 0.5347], ["N", 0.8333, 0.6667, 0.5347], ["N", 0.8333, 0.1667, 0.5347], ["Ga", 0.0, 0.5, 0.4925], ["Ga", 0.1667, 0.8333, 0.4925], ["Ga", 0.0, 0.0, 0.4925], ["Ga", 0.1667, 0.3333, 0.4925], ["Ga", 0.3333, 0.6667, 0.4925], ["Ga", 0.3333, 0.1667, 0.4925], ["Ga", 0.5, 0.5, 0.4925], ["Ga", 0.6667, 0.8333, 0.4925], ["Ga", 0.5, 0.0, 0.4925], ["Ga", 0.6667, 0.3333, 0.4925], ["Ga", 0.8333, 0.6667, 0.4925], ["Ga", 0.8333, 0.1667, 0.4925], ["N", 0.1667, 0.6667, 0.4787], ["N", 0.3333, 1.0, 0.4787], ["N", 0.1667, 0.1667, 0.4787], ["N", 0.3333, 0.5, 0.4787], ["N", 0.5, 0.8333, 0.4787], ["N", 0.5, 0.3333, 0.4787], ["N", 0.6667, 0.6667, 0.4787], ["N", 0.8333, 1.0, 0.4787], ["N", 0.6667, 0.1667, 0.4787], ["N", 0.8333, 0.5, 0.4787], ["N", 0.0, 0.8333, 0.4787], ["N", 1.0, 0.3333, 0.4787], ["Ga", 0.1667, 0.6667, 0.4366], ["Ga", 0.3333, 1.0, 0.4366], ["Ga", 0.1667, 0.1667, 0.4366], ["Ga", 0.3333, 0.5, 0.4366], ["Ga", 0.5, 0.8333, 0.4366], ["Ga", 0.5, 0.3333, 0.4366], ["Ga", 0.6667, 0.6667, 0.4366], ["Ga", 0.8333, 1.0, 0.4366], ["Ga", 0.6667, 0.1667, 0.4366], ["Ga", 0.8333, 0.5, 0.4366], ["Ga", 0.0, 0.8333, 0.4366], ["Ga", 1.0, 0.3333, 0.4366], ["N", 0.0, 0.5, 0.4228], ["N", 0.1667, 0.8333, 0.4228], ["N", 0.0, 0.0, 0.4228], ["N", 0.1667, 0.3333, 0.4228], ["N", 0.3333, 0.6667, 0.4228], ["N", 0.3333, 0.1667, 0.4228], ["N", 0.5, 0.5, 0.4228], ["N", 0.6667, 0.8333, 0.4228], ["N", 0.5, 0.0, 0.4228], ["N", 0.6667, 0.3333, 0.4228], ["N", 0.8333, 0.6667, 0.4228], ["N", 0.8333, 0.1667, 0.4228], ["Ga", 0.0, 0.5, 0.3806], ["Ga", 0.1667, 0.8333, 0.3806], ["Ga", 0.0, 0.0, 0.3806], ["Ga", 0.1667, 0.3333, 0.3806], ["Ga", 0.3333, 0.6667, 0.3806], ["Ga", 0.3333, 0.1667, 0.3806], ["Ga", 0.5, 0.5, 0.3806], ["Ga", 0.6667, 0.8333, 0.3806], ["Ga", 0.5, 0.0, 0.3806], ["Ga", 0.6667, 0.3333, 0.3806], ["Ga", 0.8333, 0.6667, 0.3806], ["Ga", 0.8333, 0.1667, 0.3806], ["N", 0.1667, 0.6667, 0.3668], ["N", 0.3333, 1.0, 0.3668], ["N", 0.1667, 0.1667, 0.3668], ["N", 0.3333, 0.5, 0.3668], ["N", 0.5, 0.8333, 0.3668], ["N", 0.5, 0.3333, 0.3668], ["N", 0.6667, 0.6667, 0.3668], ["N", 0.8333, 1.0, 0.3668], ["N", 0.6667, 0.1667, 0.3668], ["N", 0.8333, 0.5, 0.3668], ["N", 0.0, 0.8333, 0.3668], ["N", 1.0, 0.3333, 0.3668], ["H", 0.3333, 1.0, 0.3449], ["H", 0.1667, 0.1667, 0.3449], ["H", 0.3333, 0.5, 0.3449], ["H", 0.5, 0.8333, 0.3449], ["H", 0.6667, 0.6667, 0.3449], ["H", 0.6667, 0.1667, 0.3449], ["H", 0.8333, 0.5, 0.3449], ["H", 0.0, 0.8333, 0.3449], ["H", 1.0, 0.3333, 0.3449], ["Ga", 0.0105, 0.499, 0.9992], ["Ga", 0.1649, 0.8334, 0.9997], ["Ga", 0.9948, 0.9917, 0.9992], ["Ga", 0.1595, 0.32, 0.9981], ["Ga", 0.3335, 0.6699, 0.9999], ["Ga", 0.3335, 0.1639, 0.0032], ["Ga", 0.4944, 0.502, 0.9986], ["Ga", 0.6663, 0.8342, 0.9996], ["Ga", 0.4986, 0.002, 0.0003], ["Ga", 0.6652, 0.3347, 0.0016], ["Ga", 0.8271, 0.6629, 0.0012], ["Ga", 0.8284, 0.1674, 0.002], ["N", 0.1664, 0.6693, 0.0143], ["N", 0.3312, 0.9958, 0.0147], ["N", 0.161, 0.1574, 0.0146], ["N", 0.3244, 0.4942, 0.0122], ["N", 0.5018, 0.8357, 0.0135], ["N", 0.5016, 0.3393, 0.0138], ["N", 0.6639, 0.6651, 0.014], ["N", 0.8326, 0.0005, 0.0132], ["N", 0.6639, 0.1697, 0.0156], ["N", 0.8383, 0.5003, 0.0117], ["N", 0.9937, 0.8262, 0.014], ["N", 1.0, 0.329, 0.0139], ["Ga", 0.1668, 0.6674, 0.0558], ["Ga", 0.3331, 0.9987, 0.0563], ["Ga", 0.1651, 0.1655, 0.0561], ["Ga", 0.3315, 0.4987, 0.055], ["Ga", 0.5004, 0.8338, 0.0556], ["Ga", 0.5006, 0.335, 0.0561], ["Ga", 0.6661, 0.6665, 0.056], ["Ga", 0.8336, 0.9998, 0.0556], ["Ga", 0.6661, 0.1668, 0.0568], ["Ga", 0.835, 0.5004, 0.0555], ["Ga", 0.9998, 0.833, 0.056], ["Ga", 0.0008, 0.3329, 0.0558], ["N", 0.0, 0.5, 0.0697], ["N", 0.1667, 0.8333, 0.0697], ["N", 0.0, 0.0, 0.0697], ["N", 0.1667, 0.3333, 0.0697], ["N", 0.3333, 0.6667, 0.0697], ["N", 0.3333, 0.1667, 0.0697], ["N", 0.5, 0.5, 0.0697], ["N", 0.6667, 0.8333, 0.0697], ["N", 0.5, 0.0, 0.0697], ["N", 0.6667, 0.3333, 0.0697], ["N", 0.8333, 0.6667, 0.0697], ["N", 0.8333, 0.1667, 0.0697], ["Ga", 0.0, 0.5, 0.1119], ["Ga", 0.1667, 0.8333, 0.1119], ["Ga", 0.0, 0.0, 0.1119], ["Ga", 0.1667, 0.3333, 0.1119], ["Ga", 0.3333, 0.6667, 0.1119], ["Ga", 0.3333, 0.1667, 0.1119], ["Ga", 0.5, 0.5, 0.1119], ["Ga", 0.6667, 0.8333, 0.1119], ["Ga", 0.5, 0.0, 0.1119], ["Ga", 0.6667, 0.3333, 0.1119], ["Ga", 0.8333, 0.6667, 0.1119], ["Ga", 0.8333, 0.1667, 0.1119], ["N", 0.1667, 0.6667, 0.1257], ["N", 0.3333, 1.0, 0.1257], ["N", 0.1667, 0.1667, 0.1257], ["N", 0.3333, 0.5, 0.1257], ["N", 0.5, 0.8333, 0.1257], ["N", 0.5, 0.3333, 0.1257], ["N", 0.6667, 0.6667, 0.1257], ["N", 0.8333, 1.0, 0.1257], ["N", 0.6667, 0.1667, 0.1257], ["N", 0.8333, 0.5, 0.1257], ["N", 0.0, 0.8333, 0.1257], ["N", 1.0, 0.3333, 0.1257], ["Ga", 0.1667, 0.6667, 0.1678], ["Ga", 0.3333, 1.0, 0.1678], ["Ga", 0.1667, 0.1667, 0.1678], ["Ga", 0.3333, 0.5, 0.1678], ["Ga", 0.5, 0.8333, 0.1678], ["Ga", 0.5, 0.3333, 0.1678], ["Ga", 0.6667, 0.6667, 0.1678], ["Ga", 0.8333, 1.0, 0.1678], ["Ga", 0.6667, 0.1667, 0.1678], ["Ga", 0.8333, 0.5, 0.1678], ["Ga", 0.0, 0.8333, 0.1678], ["Ga", 1.0, 0.3333, 0.1678], ["N", 0.0, 0.5, 0.1816], ["N", 0.1667, 0.8333, 0.1816], ["N", 0.0, 0.0, 0.1816], ["N", 0.1667, 0.3333, 0.1816], ["N", 0.3333, 0.6667, 0.1816], ["N", 0.3333, 0.1667, 0.1816], ["N", 0.5, 0.5, 0.1816], ["N", 0.6667, 0.8333, 0.1816], ["N", 0.5, 0.0, 0.1816], ["N", 0.6667, 0.3333, 0.1816], ["N", 0.8333, 0.6667, 0.1816], ["N", 0.8333, 0.1667, 0.1816], ["Ga", 0.0, 0.5, 0.2238], ["Ga", 0.1667, 0.8333, 0.2238], ["Ga", 0.0, 0.0, 0.2238], ["Ga", 0.1667, 0.3333, 0.2238], ["Ga", 0.3333, 0.6667, 0.2238], ["Ga", 0.3333, 0.1667, 0.2238], ["Ga", 0.5, 0.5, 0.2238], ["Ga", 0.6667, 0.8333, 0.2238], ["Ga", 0.5, 0.0, 0.2238], ["Ga", 0.6667, 0.3333, 0.2238], ["Ga", 0.8333, 0.6667, 0.2238], ["Ga", 0.8333, 0.1667, 0.2238], ["N", 0.1667, 0.6667, 0.2376], ["N", 0.3333, 1.0, 0.2376], ["N", 0.1667, 0.1667, 0.2376], ["N", 0.3333, 0.5, 0.2376], ["N", 0.5, 0.8333, 0.2376], ["N", 0.5, 0.3333, 0.2376], ["N", 0.6667, 0.6667, 0.2376], ["N", 0.8333, 1.0, 0.2376], ["N", 0.6667, 0.1667, 0.2376], ["N", 0.8333, 0.5, 0.2376], ["N", 0.0, 0.8333, 0.2376], ["N", 1.0, 0.3333, 0.2376], ["H", 0.3333, 1.0, 0.2596], ["H", 0.1667, 0.1667, 0.2596], ["H", 0.3333, 0.5, 0.2596], ["H", 0.5, 0.8333, 0.2596], ["H", 0.6667, 0.6667, 0.2596], ["H", 0.6667, 0.1667, 0.2596], ["H", 0.8333, 0.5, 0.2596], ["H", 0.0, 0.8333, 0.2596], ["H", 1.0, 0.3333, 0.2596], ["Si", 0.2432, 0.4573, 0.8906], ["Sr", 0.3182, 0.2949, 0.8277], ["O", 0.877, 0.9276, 0.8971], ["O", 0.4094, 0.8467, 0.7449], ["Si", 0.0099, 0.6487, 0.9056], ["Si", 0.3488, 0.3399, 0.6536], ["O", 0.4297, 0.2473, 0.8746], ["O", 0.4072, 0.3577, 0.6873], ["O", 0.3286, 0.7067, 0.9619], ["Si", 0.9702, 0.4559, 0.6744], ["O", 0.6254, 0.8979, 0.8847], ["Si", 0.6645, 0.1761, 0.9481], ["O", 0.3967, 0.4493, 0.7838], ["O", 0.5784, 0.6995, 0.8055], ["O", 0.2518, 0.9323, 0.8531], ["O", 0.585, 0.8368, 0.7071], ["O", 0.8387, 0.5581, 0.7375], ["O", 0.1527, 0.6706, 0.919], ["Si", 0.6703, 0.0227, 0.8602], ["O", 0.0092, 0.7935, 0.9123], ["Si", 0.288, 0.8296, 0.7661], ["O", 0.6794, 0.5712, 0.7758], ["O", 0.1475, 0.8514, 0.9609], ["O", 0.3967, 0.1394, 0.8144], ["O", 0.1846, 0.8116, 0.6469], ["O", 0.9416, 0.4542, 0.641], ["O", 0.7608, 0.2361, 0.7989], ["O", 0.802, 0.8025, 0.6898], ["O", 0.9693, 0.3166, 0.6863], ["Si", 0.4183, 0.7635, 0.7159], ["O", 0.6931, 0.1599, 0.6827], ["O", 0.8366, 0.1294, 0.8688], ["O", 0.3436, 0.8132, 0.6908], ["O", 0.0204, 0.4003, 0.7773], ["Si", 0.2007, 0.5948, 0.9428], ["O", 0.8704, 0.5181, 0.9195], ["O", 0.6838, 0.3415, 0.9583], ["O", 0.0946, 0.3037, 0.8883], ["O", 0.9766, 0.3764, 0.8488], ["Sr", 0.0271, 0.9346, 0.8564], ["O", 0.9433, 0.7791, 0.7693], ["O", 0.8355, 0.9182, 0.7997], ["Si", 0.8339, 0.8328, 0.6544], ["O", 0.4529, 0.141, 0.688], ["O", 0.6791, 0.8209, 0.9605], ["Si", 0.0526, 0.5526, 0.7889], ["O", 0.1365, 0.2426, 0.9602], ["O", 0.5216, 0.058, 0.9627], ["O", 0.0497, 0.0389, 0.7639], ["O", 0.9025, 0.5483, 0.7914], ["Sr", 0.6651, 0.5313, 0.6763], ["Si", 0.0907, 0.9217, 0.7727], ["Si", 0.0839, 0.5431, 0.8525], ["O", 0.3852, 0.4605, 0.8789], ["O", 0.497, 0.5471, 0.9601], ["Si", 0.5691, 0.1557, 0.6632], ["O", 0.564, 0.4659, 0.8258], ["O", 0.7993, 0.3008, 0.7423], ["O", 0.1098, 0.5974, 0.683], ["O", 0.1222, 0.6029, 0.8205], ["Si", 0.2958, 0.9775, 0.82], ["O", 0.8533, 0.1416, 0.6426], ["O", 0.6277, 0.3032, 0.6456], ["Si", 0.723, 0.4727, 0.9347], ["O", 0.8463, 0.0506, 0.6969], ["O", 0.3214, 0.1853, 0.6434], ["Sr", 0.9138, 0.1211, 0.925], ["O", 0.8332, 0.691, 0.6433], ["O", 0.8346, 0.4477, 0.6916], ["O", 0.6559, 0.9466, 0.8295], ["O", 0.6005, 0.4356, 0.9118], ["O", 0.1632, 0.6658, 0.7668], ["O", 0.1354, 0.9408, 0.8065], ["Si", 0.7488, 0.8947, 0.7094], ["Si", 0.5495, 0.5412, 0.7977], ["O", 0.3467, 0.1822, 0.9648], ["Si", 0.7217, 0.8238, 0.8868], ["Si", 0.242, 0.7188, 0.6645], ["Si", 0.8402, 0.1647, 0.6758], ["O", 0.6671, 0.1709, 0.9148], ["O", 0.2216, 0.5599, 0.8686], ["Si", 0.2437, 0.2019, 0.9442], ["O", 0.9628, 0.9359, 0.9603], ["O", 0.642, 0.6952, 0.9103], ["Si", 0.768, 0.403, 0.7238], ["O", 0.7887, 0.8893, 0.7428], ["O", 0.6992, 0.8349, 0.6424], ["Sr", 0.6341, 0.2913, 0.8309], ["O", 0.2533, 0.5083, 0.9232], ["O", 0.887, 0.1397, 0.7642], ["O", 0.1618, 0.056, 0.9245], ["O", 0.0674, 0.4904, 0.9625], ["Si", 0.8367, 0.6149, 0.7692], ["O", 0.6015, 0.3559, 0.7201], ["O", 0.576, 0.0902, 0.8596], ["Si", 0.9928, 0.2423, 0.8583], ["Si", 0.0642, 0.9027, 0.9404], ["Sr", 0.1944, 0.9892, 0.6801], ["Si", 0.8844, 0.9946, 0.7681], ["Si", 0.4465, 0.3667, 0.8954], ["O", 0.0119, 0.6175, 0.8712], ["Si", 0.4399, 0.2542, 0.7087], ["O", 0.3519, 0.6017, 0.7205], ["O", 0.8009, 0.18, 0.9632], ["O", 0.2091, 0.9133, 0.7537], ["Sr", 0.2509, 0.3837, 0.742], ["O", 0.4946, 0.0201, 0.6433], ["O", 0.4867, 0.4748, 0.6402], ["Si", 0.6341, 0.6739, 0.9453], ["O", 0.2084, 0.3422, 0.6458], ["O", 0.9878, 0.9637, 0.6465], ["O", 0.7453, 0.7891, 0.8522], ["O", 0.3341, 0.3178, 0.9212], ["Si", 0.8567, 0.2649, 0.7725], ["O", 0.7501, 0.6126, 0.9544], ["O", 0.3367, 0.8826, 0.7989], ["O", 0.3142, 0.6596, 0.6435], ["Si", 0.6995, 0.8335, 0.821], ["O", 0.3082, 0.1869, 0.7285], ["O", 0.0647, 0.1761, 0.8396], ["Sr", 0.4128, 0.0339, 0.8955]]}, "structure_after_r2scan": {"lattice_angstrom": [[9.567, 5.524, 0.0], [-9.567, 5.524, 0.0], [0.0, 0.0, 46.42]], "sites_fractional": [["Ga", 0.9962, 0.4972, 0.6036], ["Ga", 0.1702, 0.83, 0.6061], ["Ga", 0.0021, 0.0008, 0.605], ["Ga", 0.1703, 0.3361, 0.606], ["Ga", 0.3327, 0.6657, 0.6046], ["Ga", 0.3331, 0.1669, 0.6034], ["Ga", 0.5018, 0.5014, 0.6009], ["Ga", 0.6687, 0.8357, 0.6036], ["Ga", 0.5028, 0.0032, 0.6046], ["Ga", 0.664, 0.3309, 0.6057], ["Ga", 0.835, 0.6685, 0.6038], ["Ga", 0.8374, 0.1662, 0.6043], ["N", 0.1645, 0.6645, 0.5907], ["N", 0.3326, 0.9991, 0.5913], ["N", 0.1652, 0.1669, 0.5909], ["N", 0.3335, 0.5018, 0.5899], ["N", 0.5007, 0.8349, 0.5914], ["N", 0.5003, 0.3311, 0.5895], ["N", 0.6687, 0.6686, 0.5897], ["N", 0.8372, 0.0004, 0.5899], ["N", 0.6712, 0.1689, 0.5909], ["N", 0.8284, 0.499, 0.5909], ["N", 0.0056, 0.8343, 0.5914], ["N", 0.0043, 0.3342, 0.5911], ["Ga", 0.1663, 0.6667, 0.5488], ["Ga", 0.3329, 0.9996, 0.549], ["Ga", 0.1659, 0.1668, 0.5489], ["Ga", 0.3324, 0.5001, 0.5483], ["Ga", 0.5001, 0.8336, 0.549], ["Ga", 0.5005, 0.3325, 0.5481], ["Ga", 0.6673, 0.6673, 0.5481], ["Ga", 0.8343, 0.0004, 0.5484], ["Ga", 0.6676, 0.1674, 0.5489], ["Ga", 0.8319, 0.4995, 0.5488], ["Ga", 0.0015, 0.8339, 0.5491], ["Ga", 0.0012, 0.3333, 0.549], ["N", 0.0, 0.5, 0.5347], ["N", 0.1667, 0.8333, 0.5347], ["N", 0.0, 0.0, 0.5347], ["N", 0.1667, 0.3333, 0.5347], ["N", 0.3333, 0.6667, 0.5347], ["N", 0.3333, 0.1667, 0.5347], ["N", 0.5, 0.5, 0.5347], ["N", 0.6667, 0.8333, 0.5347], ["N", 0.5, 0.0, 0.5347], ["N", 0.6667, 0.3333, 0.5347], ["N", 0.8333, 0.6667, 0.5347], ["N", 0.8333, 0.1667, 0.5347], ["Ga", 0.0, 0.5, 0.4925], ["Ga", 0.1667, 0.8333, 0.4925], ["Ga", 0.0, 0.0, 0.4925], ["Ga", 0.1667, 0.3333, 0.4925], ["Ga", 0.3333, 0.6667, 0.4925], ["Ga", 0.3333, 0.1667, 0.4925], ["Ga", 0.5, 0.5, 0.4925], ["Ga", 0.6667, 0.8333, 0.4925], ["Ga", 0.5, 0.0, 0.4925], ["Ga", 0.6667, 0.3333, 0.4925], ["Ga", 0.8333, 0.6667, 0.4925], ["Ga", 0.8333, 0.1667, 0.4925], ["N", 0.1667, 0.6667, 0.4787], ["N", 0.3333, 1.0, 0.4787], ["N", 0.1667, 0.1667, 0.4787], ["N", 0.3333, 0.5, 0.4787], ["N", 0.5, 0.8333, 0.4787], ["N", 0.5, 0.3333, 0.4787], ["N", 0.6667, 0.6667, 0.4787], ["N", 0.8333, 1.0, 0.4787], ["N", 0.6667, 0.1667, 0.4787], ["N", 0.8333, 0.5, 0.4787], ["N", 0.0, 0.8333, 0.4787], ["N", 1.0, 0.3333, 0.4787], ["Ga", 0.1667, 0.6667, 0.4366], ["Ga", 0.3333, 1.0, 0.4366], ["Ga", 0.1667, 0.1667, 0.4366], ["Ga", 0.3333, 0.5, 0.4366], ["Ga", 0.5, 0.8333, 0.4366], ["Ga", 0.5, 0.3333, 0.4366], ["Ga", 0.6667, 0.6667, 0.4366], ["Ga", 0.8333, 1.0, 0.4366], ["Ga", 0.6667, 0.1667, 0.4366], ["Ga", 0.8333, 0.5, 0.4366], ["Ga", 0.0, 0.8333, 0.4366], ["Ga", 1.0, 0.3333, 0.4366], ["N", 0.0, 0.5, 0.4228], ["N", 0.1667, 0.8333, 0.4228], ["N", 0.0, 0.0, 0.4228], ["N", 0.1667, 0.3333, 0.4228], ["N", 0.3333, 0.6667, 0.4228], ["N", 0.3333, 0.1667, 0.4228], ["N", 0.5, 0.5, 0.4228], ["N", 0.6667, 0.8333, 0.4228], ["N", 0.5, 0.0, 0.4228], ["N", 0.6667, 0.3333, 0.4228], ["N", 0.8333, 0.6667, 0.4228], ["N", 0.8333, 0.1667, 0.4228], ["Ga", 0.0, 0.5, 0.3806], ["Ga", 0.1667, 0.8333, 0.3806], ["Ga", 0.0, 0.0, 0.3806], ["Ga", 0.1667, 0.3333, 0.3806], ["Ga", 0.3333, 0.6667, 0.3806], ["Ga", 0.3333, 0.1667, 0.3806], ["Ga", 0.5, 0.5, 0.3806], ["Ga", 0.6667, 0.8333, 0.3806], ["Ga", 0.5, 0.0, 0.3806], ["Ga", 0.6667, 0.3333, 0.3806], ["Ga", 0.8333, 0.6667, 0.3806], ["Ga", 0.8333, 0.1667, 0.3806], ["N", 0.1667, 0.6667, 0.3668], ["N", 0.3333, 1.0, 0.3668], ["N", 0.1667, 0.1667, 0.3668], ["N", 0.3333, 0.5, 0.3668], ["N", 0.5, 0.8333, 0.3668], ["N", 0.5, 0.3333, 0.3668], ["N", 0.6667, 0.6667, 0.3668], ["N", 0.8333, 1.0, 0.3668], ["N", 0.6667, 0.1667, 0.3668], ["N", 0.8333, 0.5, 0.3668], ["N", 0.0, 0.8333, 0.3668], ["N", 1.0, 0.3333, 0.3668], ["H", 0.3333, 1.0, 0.3449], ["H", 0.1667, 0.1667, 0.3449], ["H", 0.3333, 0.5, 0.3449], ["H", 0.5, 0.8333, 0.3449], ["H", 0.6667, 0.6667, 0.3449], ["H", 0.6667, 0.1667, 0.3449], ["H", 0.8333, 0.5, 0.3449], ["H", 0.0, 0.8333, 0.3449], ["H", 1.0, 0.3333, 0.3449], ["Ga", 0.012, 0.5005, 0.9992], ["Ga", 0.1653, 0.8351, 0.9997], ["Ga", 0.9959, 0.9937, 0.9992], ["Ga", 0.1616, 0.3223, 0.9979], ["Ga", 0.3346, 0.6723, 0.0002], ["Ga", 0.3352, 0.1664, 0.0027], ["Ga", 0.4962, 0.5045, 0.9984], ["Ga", 0.6676, 0.8358, 1.0], ["Ga", 0.4996, 0.0037, 0.0], ["Ga", 0.6666, 0.3369, 0.0017], ["Ga", 0.8286, 0.6647, 0.001], ["Ga", 0.8297, 0.169, 0.002], ["N", 0.167, 0.671, 0.0144], ["N", 0.3325, 0.9981, 0.0144], ["N", 0.1629, 0.1596, 0.0144], ["N", 0.3263, 0.4966, 0.0121], ["N", 0.5032, 0.838, 0.0136], ["N", 0.503, 0.3413, 0.0138], ["N", 0.6653, 0.6665, 0.0141], ["N", 0.834, 0.0024, 0.0133], ["N", 0.6648, 0.1714, 0.0155], ["N", 0.8398, 0.5021, 0.0118], ["N", 0.9946, 0.8283, 0.0141], ["N", 0.0017, 0.3306, 0.0138], ["Ga", 0.1667, 0.6677, 0.0559], ["Ga", 0.3332, 0.999, 0.0561], ["Ga", 0.1654, 0.1658, 0.0559], ["Ga", 0.3317, 0.4989, 0.0549], ["Ga", 0.5005, 0.8342, 0.0557], ["Ga", 0.5006, 0.3353, 0.056], ["Ga", 0.6662, 0.6665, 0.056], ["Ga", 0.8338, 0.0001, 0.0557], ["Ga", 0.666, 0.1668, 0.0567], ["Ga", 0.8353, 0.5008, 0.0555], ["Ga", 0.9997, 0.8331, 0.056], ["Ga", 0.0012, 0.3332, 0.0557], ["N", 0.0, 0.5, 0.0697], ["N", 0.1667, 0.8333, 0.0697], ["N", 0.0, 0.0, 0.0697], ["N", 0.1667, 0.3333, 0.0697], ["N", 0.3333, 0.6667, 0.0697], ["N", 0.3333, 0.1667, 0.0697], ["N", 0.5, 0.5, 0.0697], ["N", 0.6667, 0.8333, 0.0697], ["N", 0.5, 0.0, 0.0697], ["N", 0.6667, 0.3333, 0.0697], ["N", 0.8333, 0.6667, 0.0697], ["N", 0.8333, 0.1667, 0.0697], ["Ga", 0.0, 0.5, 0.1119], ["Ga", 0.1667, 0.8333, 0.1119], ["Ga", 0.0, 0.0, 0.1119], ["Ga", 0.1667, 0.3333, 0.1119], ["Ga", 0.3333, 0.6667, 0.1119], ["Ga", 0.3333, 0.1667, 0.1119], ["Ga", 0.5, 0.5, 0.1119], ["Ga", 0.6667, 0.8333, 0.1119], ["Ga", 0.5, 0.0, 0.1119], ["Ga", 0.6667, 0.3333, 0.1119], ["Ga", 0.8333, 0.6667, 0.1119], ["Ga", 0.8333, 0.1667, 0.1119], ["N", 0.1667, 0.6667, 0.1257], ["N", 0.3333, 1.0, 0.1257], ["N", 0.1667, 0.1667, 0.1257], ["N", 0.3333, 0.5, 0.1257], ["N", 0.5, 0.8333, 0.1257], ["N", 0.5, 0.3333, 0.1257], ["N", 0.6667, 0.6667, 0.1257], ["N", 0.8333, 1.0, 0.1257], ["N", 0.6667, 0.1667, 0.1257], ["N", 0.8333, 0.5, 0.1257], ["N", 0.0, 0.8333, 0.1257], ["N", 1.0, 0.3333, 0.1257], ["Ga", 0.1667, 0.6667, 0.1678], ["Ga", 0.3333, 1.0, 0.1678], ["Ga", 0.1667, 0.1667, 0.1678], ["Ga", 0.3333, 0.5, 0.1678], ["Ga", 0.5, 0.8333, 0.1678], ["Ga", 0.5, 0.3333, 0.1678], ["Ga", 0.6667, 0.6667, 0.1678], ["Ga", 0.8333, 1.0, 0.1678], ["Ga", 0.6667, 0.1667, 0.1678], ["Ga", 0.8333, 0.5, 0.1678], ["Ga", 0.0, 0.8333, 0.1678], ["Ga", 1.0, 0.3333, 0.1678], ["N", 0.0, 0.5, 0.1816], ["N", 0.1667, 0.8333, 0.1816], ["N", 0.0, 0.0, 0.1816], ["N", 0.1667, 0.3333, 0.1816], ["N", 0.3333, 0.6667, 0.1816], ["N", 0.3333, 0.1667, 0.1816], ["N", 0.5, 0.5, 0.1816], ["N", 0.6667, 0.8333, 0.1816], ["N", 0.5, 0.0, 0.1816], ["N", 0.6667, 0.3333, 0.1816], ["N", 0.8333, 0.6667, 0.1816], ["N", 0.8333, 0.1667, 0.1816], ["Ga", 0.0, 0.5, 0.2238], ["Ga", 0.1667, 0.8333, 0.2238], ["Ga", 0.0, 0.0, 0.2238], ["Ga", 0.1667, 0.3333, 0.2238], ["Ga", 0.3333, 0.6667, 0.2238], ["Ga", 0.3333, 0.1667, 0.2238], ["Ga", 0.5, 0.5, 0.2238], ["Ga", 0.6667, 0.8333, 0.2238], ["Ga", 0.5, 0.0, 0.2238], ["Ga", 0.6667, 0.3333, 0.2238], ["Ga", 0.8333, 0.6667, 0.2238], ["Ga", 0.8333, 0.1667, 0.2238], ["N", 0.1667, 0.6667, 0.2376], ["N", 0.3333, 1.0, 0.2376], ["N", 0.1667, 0.1667, 0.2376], ["N", 0.3333, 0.5, 0.2376], ["N", 0.5, 0.8333, 0.2376], ["N", 0.5, 0.3333, 0.2376], ["N", 0.6667, 0.6667, 0.2376], ["N", 0.8333, 1.0, 0.2376], ["N", 0.6667, 0.1667, 0.2376], ["N", 0.8333, 0.5, 0.2376], ["N", 0.0, 0.8333, 0.2376], ["N", 1.0, 0.3333, 0.2376], ["H", 0.3333, 1.0, 0.2596], ["H", 0.1667, 0.1667, 0.2596], ["H", 0.3333, 0.5, 0.2596], ["H", 0.5, 0.8333, 0.2596], ["H", 0.6667, 0.6667, 0.2596], ["H", 0.6667, 0.1667, 0.2596], ["H", 0.8333, 0.5, 0.2596], ["H", 0.0, 0.8333, 0.2596], ["H", 1.0, 0.3333, 0.2596], ["Si", 0.2534, 0.4717, 0.8908], ["Sr", 0.3229, 0.3084, 0.8265], ["O", 0.886, 0.9394, 0.8979], ["O", 0.417, 0.8587, 0.745], ["Si", 0.0113, 0.6524, 0.906], ["Si", 0.3521, 0.344, 0.6535], ["O", 0.4395, 0.262, 0.8732], ["O", 0.4102, 0.3614, 0.6871], ["O", 0.3299, 0.7119, 0.9625], ["Si", 0.9768, 0.4721, 0.6747], ["O", 0.6371, 0.9128, 0.8858], ["Si", 0.6673, 0.18, 0.9483], ["O", 0.4069, 0.469, 0.7837], ["O", 0.5794, 0.7165, 0.8076], ["O", 0.2583, 0.942, 0.8534], ["O", 0.5991, 0.8624, 0.7075], ["O", 0.8362, 0.5644, 0.7385], ["O", 0.1534, 0.6737, 0.9194], ["Si", 0.6828, 0.0399, 0.8617], ["O", 0.008, 0.7956, 0.9127], ["Si", 0.2977, 0.8453, 0.7665], ["O", 0.6908, 0.6023, 0.7768], ["O", 0.1467, 0.8531, 0.961], ["O", 0.3973, 0.1497, 0.8143], ["O", 0.1929, 0.822, 0.6468], ["O", 0.95, 0.4743, 0.6413], ["O", 0.7615, 0.2602, 0.7981], ["O", 0.8088, 0.8173, 0.6901], ["O", 0.9765, 0.332, 0.6855], ["Si", 0.4318, 0.7807, 0.7159], ["O", 0.6991, 0.171, 0.6833], ["O", 0.8479, 0.1487, 0.8708], ["O", 0.3549, 0.8256, 0.6905], ["O", 0.0247, 0.4185, 0.7778], ["Si", 0.2036, 0.5998, 0.9432], ["O", 0.8713, 0.5194, 0.9192], ["O", 0.6861, 0.345, 0.9586], ["O", 0.1063, 0.3184, 0.8881], ["O", 0.9915, 0.3892, 0.8477], ["Sr", 0.0331, 0.9432, 0.8564], ["O", 0.9556, 0.7955, 0.7658], ["O", 0.8421, 0.9225, 0.8002], ["Si", 0.8365, 0.8408, 0.6546], ["O", 0.455, 0.1457, 0.6879], ["O", 0.6804, 0.8231, 0.961], ["Si", 0.0595, 0.5716, 0.7894], ["O", 0.1416, 0.249, 0.9597], ["O", 0.5242, 0.0601, 0.9624], ["O", 0.0603, 0.0562, 0.7658], ["O", 0.9121, 0.5724, 0.7923], ["Sr", 0.6663, 0.5416, 0.6775], ["Si", 0.1003, 0.9359, 0.7728], ["Si", 0.0939, 0.5561, 0.8526], ["O", 0.3959, 0.4757, 0.8794], ["O", 0.5013, 0.5487, 0.9598], ["Si", 0.5734, 0.1619, 0.6635], ["O", 0.5705, 0.482, 0.8258], ["O", 0.8106, 0.3107, 0.7414], ["O", 0.1171, 0.6124, 0.6837], ["O", 0.1317, 0.6199, 0.8209], ["Si", 0.3012, 0.9873, 0.8203], ["O", 0.8559, 0.1527, 0.6425], ["O", 0.631, 0.3082, 0.6456], ["Si", 0.7257, 0.4759, 0.9351], ["O", 0.8606, 0.0685, 0.6967], ["O", 0.3237, 0.189, 0.6432], ["Sr", 0.9218, 0.1365, 0.9247], ["O", 0.833, 0.6971, 0.6437], ["O", 0.8412, 0.4623, 0.692], ["O", 0.6781, 0.9701, 0.8307], ["O", 0.6033, 0.4422, 0.9124], ["O", 0.1699, 0.6827, 0.7669], ["O", 0.1388, 0.9428, 0.8068], ["Si", 0.7614, 0.9143, 0.7099], ["Si", 0.5574, 0.5618, 0.7985], ["O", 0.3524, 0.1903, 0.9644], ["Si", 0.7305, 0.8356, 0.8878], ["Si", 0.2502, 0.7296, 0.6648], ["Si", 0.8473, 0.1792, 0.6758], ["O", 0.6729, 0.1811, 0.9149], ["O", 0.232, 0.5753, 0.869], ["Si", 0.2473, 0.2063, 0.9437], ["O", 0.9652, 0.942, 0.9603], ["O", 0.6504, 0.7042, 0.9107], ["Si", 0.7734, 0.4122, 0.7241], ["O", 0.8041, 0.9109, 0.743], ["O", 0.7018, 0.8419, 0.6423], ["Sr", 0.6341, 0.3037, 0.8317], ["O", 0.2624, 0.5188, 0.9236], ["O", 0.893, 0.1535, 0.7678], ["O", 0.1658, 0.0586, 0.9246], ["O", 0.0694, 0.4924, 0.9623], ["Si", 0.8438, 0.6333, 0.7694], ["O", 0.6065, 0.362, 0.7195], ["O", 0.5847, 0.1029, 0.8599], ["Si", 0.0032, 0.2548, 0.8586], ["Si", 0.065, 0.9063, 0.9405], ["Sr", 0.1949, 0.9946, 0.6801], ["Si", 0.8941, 0.0098, 0.7697], ["Si", 0.4521, 0.3764, 0.895], ["O", 0.0162, 0.6244, 0.8715], ["Si", 0.444, 0.2594, 0.7089], ["O", 0.3728, 0.6192, 0.7193], ["O", 0.8031, 0.1828, 0.9632], ["O", 0.2229, 0.933, 0.754], ["Sr", 0.2666, 0.4026, 0.7417], ["O", 0.5029, 0.027, 0.6434], ["O", 0.4907, 0.4783, 0.6401], ["Si", 0.6386, 0.678, 0.9455], ["O", 0.2125, 0.347, 0.6452], ["O", 0.9904, 0.9698, 0.6459], ["O", 0.7526, 0.8002, 0.8533], ["O", 0.3336, 0.3175, 0.9196], ["Si", 0.8625, 0.2814, 0.7731], ["O", 0.7551, 0.6169, 0.9548], ["O", 0.3479, 0.8969, 0.7992], ["O", 0.3165, 0.6655, 0.6435], ["Si", 0.7082, 0.8477, 0.8223], ["O", 0.3149, 0.198, 0.7293], ["O", 0.0691, 0.1824, 0.84], ["Sr", 0.4174, 0.0464, 0.8947]]}, "definitions": "The barrier for holes is the channel's valence edge less the insulator's, and that for electrons is the insulator's conduction edge less the channel's. By our own rule, the glass's valence edge passes over one filled level for every 20 anions, which in oxides usually puts it 0.2 to 0.7 eV under the highest, and with nitrogen can put it further. Its conduction edge passes over up to as many empty levels that are spread over fewer than ten atoms.", "run_times": ["r²SCAN and HSE06 on the channel's crystal (4 atoms): 11 s on 16 vCPUs (Intel Xeon).", "melt, quench and vibrations of the glass with PET-MAD, 6 runs (112 atoms): 2,653 to 2,902 s each on 4 vCPUs (AMD EPYC).", "r²SCAN relaxation of the glass in the DFT code, 6 runs (112 atoms): 242 to 534 s each on 16 vCPUs (AMD EPYC, Intel Xeon).", "levels of the glass in the DFT code, once with HSE06 and twice with dielectric-dependent PBE0, 6 runs (112 atoms): 227 to 497 s each on 16 vCPUs (AMD EPYC, Intel Xeon).", "melt and quench of the insulator on the channel with PET-MAD, 10 runs (289 atoms): 871 to 1,677 s each on 16 vCPUs (AMD EPYC, Intel Xeon).", "r²SCAN relaxation of the stack in the DFT code, 10 runs (379 atoms): 331 to 816 s each on 16 vCPUs (AMD EPYC, Intel Xeon)."]}